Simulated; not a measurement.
{"material": "amorphous Ga₇₄In₁₆Zn₁₀ oxide", "family": "amorphous oxide semiconductors", "design": {"base": "Ga", "second": "In", "second_percent": 16, "third": "Zn", "third_percent": 10, "fourth": null, "fourth_percent": 0}, "nominal_atomic_percent": {"Ga": 30.2, "In": 6.53, "O": 59.18, "Zn": 4.08}, "method": "One cell of this glass, which learned potentials quenched from the melt and DFT then relaxed. One cell's values scatter about the glass's. Springs kept the hot anions from pairing. So fast a quench leaves more disorder than a real glass has, and the composition may really crystallise or unmix. VASP then calculated the cells in r²SCAN+rVV10 at one k-point, without spin. A cell counts as relaxed if no force is over 0.15 eV/Å. A learned potential proposes how the ions follow a strain or a field, and directions in which it slides are pinned. That can leave one cell's modulus a fifth too high. The moduli are Voigt's averages, an upper bound. Neighbours are counted within 1.32 times the cation's usual distance to its three nearest anions, and their means are over the cations. The mean bond length averages each kind of bond's median. The formation energy is from the elements' crystals and molecules, whose runs had their own cutoff and k-meshes, with no correction. The electrons' responses are plain r²SCAN's. The spectrum is of independent electrons on a finer mesh, with the empty bands raised by HSE06's shift. Tauc's line is fitted where α is 30,000 to 200,000 per cm, and no gap is given where it ends well below the cells' lowest transitions. The index is at 633 nm, from ε∞ in a finite field, with that spectrum's dispersion.", "check_against_measurements": {"summary": "Against measurements on dense films and bulk glasses of oxides and oxynitrides, this method's mean error, and its root-mean-square error in a change, were: density 1% low and 5% (45 cases); Young's modulus 18% low and 21% (29 cases); index 1% high and 3% (34 cases); dielectric constant κ 3% low and 37% (76 cases); Tauc gap 13% low and 23% (31 cases, and 1 with no value). Over amorphous materials of all sorts, they were 1% high and 2% for 50 bond lengths, and 1% high and 13% for 53 coordination numbers. No formation energy or thermal conductivity was compared.", "properties": {"density": {"bar": "met", "least_change_taken_as_resolved": "12%"}, "Young's modulus": {"bar": "missed, with an error in a change of 21% (23% among films), against a bar of 11% and 64% for predicting no change", "least_change_taken_as_resolved": "26%"}, "refractive index": {"bar": "missed, with an error in a change of 4.1% among films, against a bar of 3.5% and 19% for predicting no change", "least_change_taken_as_resolved": "7%"}, "dielectric constant κ": {"bar": "missed, with an error in a change of 37% (45% among films), against a bar of 15% and 90% for predicting no change", "least_change_taken_as_resolved": "57%"}, "mean bond length": {"bar": "missed, with an error in a change of 2.7% among films, against a bar of 2% and 22% for predicting no change", "least_change_taken_as_resolved": "4%"}, "mean coordination number": {"bar": "missed, with an error in a change of 13% (15% among films), against a bar of 10% and 69% for predicting no change", "least_change_taken_as_resolved": "17%"}}}, "atoms_in_the_cell": {"Ga": 30, "In": 6, "O": 58, "Zn": 4}, "density_g_per_cm3": 5.593, "youngs_modulus_gpa": 112.453, "mean_coordination": 4.75, "mean_bond_length_angstrom": 1.954, "formation_energy_ev_per_atom": -1.923, "bulk_modulus_gpa": 98.988, "shear_modulus_gpa": 42.899, "failures": [], "structure_from_the_learned_potential": {"cubic_cell_side_angstrom": 10.587, "positions_angstrom": {"Ga": [[4.573, 6.555, 6.897], [5.486, 8.205, 4.619], [0.334, 10.288, 9.584], [7.558, 9.937, 10.233], [6.294, 4.339, 8.595], [7.599, 5.548, 6.288], [8.297, 7.921, 2.254], [9.71, 4.179, 8.485], [0.778, 10.323, 4.864], [3.394, 10.484, 0.213], [8.867, 8.451, 5.155], [4.085, 8.048, 1.52], [9.449, 6.322, 0.268], [6.376, 7.244, 10.036], [3.376, 3.307, 2.42], [10.028, 7.428, 7.923], [1.007, 2.165, 6.94], [3.105, 6.444, 3.638], [1.948, 8.012, 5.927], [6.24, 2.683, 3.177], [2.3, 7.768, 9.253], [1.471, 4.565, 10.507], [8.79, 1.875, 0.438], [1.061, 0.908, 1.934], [4.234, 1.7, 7.919], [7.059, 4.841, 1.147], [9.901, 3.846, 2.168], [0.677, 8.048, 2.602], [5.577, 2.046, 0.244], [7.22, 8.989, 7.616]], "In": [[6.531, 0.757, 5.53], [9.147, 2.718, 4.909], [8.837, 1.215, 7.914], [4.274, 3.771, 5.695], [10.49, 5.535, 5.179], [3.728, 0.297, 3.767]], "O": [[3.436, 8.732, 10.283], [0.072, 5.006, 0.982], [0.686, 8.592, 8.967], [3.328, 4.56, 3.779], [5.098, 6.696, 0.663], [8.915, 2.747, 9.373], [5.895, 3.83, 10.374], [9.553, 8.503, 3.466], [7.922, 4.65, 7.822], [10.081, 7.825, 1.116], [8.306, 6.033, 2.123], [2.406, 5.983, 9.644], [7.984, 9.785, 6.07], [2.808, 2.31, 6.884], [7.262, 7.709, 4.089], [0.021, 3.88, 3.815], [1.603, 0.337, 0.222], [3.129, 8.002, 7.61], [7.86, 2.113, 6.409], [8.238, 3.414, 1.459], [7.274, 8.552, 0.842], [0.208, 1.388, 5.378], [4.959, 0.323, 7.006], [0.289, 0.852, 8.094], [8.921, 6.91, 6.285], [5.815, 8.062, 6.554], [7.07, 1.036, 0.502], [5.322, 3.134, 7.617], [5.393, 5.994, 8.631], [10.09, 5.931, 9.114], [0.963, 9.994, 2.98], [1.189, 6.907, 4.189], [1.004, 3.705, 8.958], [7.313, 0.095, 8.534], [6.058, 4.464, 2.698], [7.642, 1.727, 3.769], [2.396, 7.351, 2.052], [3.606, 7.285, 5.28], [5.976, 8.778, 9.142], [9.347, 0.094, 10.431], [2.994, 3.999, 0.763], [8.41, 4.791, 4.823], [2.527, 9.863, 5.217], [10.344, 2.095, 1.546], [10.43, 3.712, 6.705], [4.783, 7.315, 3.127], [3.366, 5.143, 6.847], [5.491, 10.008, 4.311], [8.551, 8.256, 8.646], [0.884, 6.588, 6.884], [5.836, 5.471, 5.751], [4.038, 9.952, 1.839], [4.257, 1.217, 9.785], [7.647, 5.885, 10.282], [5.005, 2.184, 4.586], [2.43, 1.75, 2.874], [4.893, 2.208, 1.946], [0.133, 8.919, 5.879]], "Zn": [[1.804, 5.099, 7.827], [4.562, 9.257, 7.782], [4.184, 5.301, 10.344], [6.926, 5.808, 3.743]]}}, "structure_relaxed_by_dft": {"cubic_cell_side_angstrom": 10.563, "positions_angstrom": {"Ga": [[4.556, 6.552, 6.889], [5.46, 8.193, 4.625], [0.329, 10.256, 9.575], [7.525, 9.92, 10.227], [6.3, 4.322, 8.572], [7.578, 5.545, 6.256], [8.264, 7.905, 2.271], [9.68, 4.171, 8.463], [0.768, 10.305, 4.867], [3.395, 10.445, 0.231], [8.845, 8.447, 5.15], [4.114, 8.004, 1.514], [9.434, 6.329, 0.246], [6.371, 7.219, 9.991], [3.386, 3.296, 2.429], [10.016, 7.431, 7.885], [1.003, 2.175, 6.945], [3.1, 6.422, 3.629], [1.951, 8.006, 5.917], [6.255, 2.666, 3.145], [2.3, 7.724, 9.243], [1.466, 4.524, 10.486], [8.768, 1.874, 0.448], [1.057, 0.921, 1.938], [4.226, 1.69, 7.891], [7.016, 4.861, 1.151], [9.846, 3.871, 2.177], [0.689, 8.039, 2.585], [5.555, 2.037, 0.233], [7.195, 8.985, 7.605]], "In": [[6.523, 0.768, 5.509], [9.132, 2.729, 4.894], [8.814, 1.2, 7.878], [4.265, 3.76, 5.681], [10.461, 5.545, 5.153], [3.723, 0.301, 3.77]], "O": [[3.446, 8.689, 10.269], [0.059, 5.002, 0.968], [0.694, 8.564, 8.944], [3.304, 4.545, 3.794], [5.121, 6.629, 0.664], [8.868, 2.74, 9.347], [5.866, 3.825, 10.343], [9.547, 8.492, 3.463], [7.917, 4.657, 7.793], [10.07, 7.827, 1.101], [8.28, 6.017, 2.129], [2.408, 5.937, 9.62], [7.977, 9.795, 6.069], [2.807, 2.308, 6.851], [7.254, 7.71, 4.095], [0.042, 3.894, 3.811], [1.603, 0.332, 0.233], [3.135, 7.97, 7.598], [7.836, 2.135, 6.395], [8.181, 3.409, 1.469], [7.238, 8.521, 0.851], [0.2, 1.397, 5.374], [4.944, 0.312, 6.97], [0.291, 0.838, 8.078], [8.909, 6.896, 6.268], [5.818, 8.047, 6.553], [7.045, 1.029, 0.524], [5.314, 3.129, 7.591], [5.393, 5.984, 8.598], [10.088, 5.926, 9.071], [0.975, 9.971, 2.979], [1.193, 6.907, 4.173], [0.997, 3.657, 8.931], [7.277, 0.117, 8.525], [6.0, 4.448, 2.688], [7.656, 1.702, 3.75], [2.41, 7.324, 2.034], [3.62, 7.296, 5.254], [5.946, 8.773, 9.138], [9.321, 0.086, 10.429], [2.994, 3.962, 0.763], [8.378, 4.785, 4.784], [2.521, 9.837, 5.223], [10.319, 2.115, 1.552], [10.407, 3.727, 6.681], [4.82, 7.25, 3.12], [3.35, 5.137, 6.82], [5.486, 9.991, 4.297], [8.53, 8.244, 8.635], [0.898, 6.571, 6.848], [5.812, 5.466, 5.707], [4.045, 9.911, 1.858], [4.241, 1.2, 9.751], [7.649, 5.865, 10.24], [5.01, 2.18, 4.569], [2.423, 1.75, 2.892], [4.88, 2.177, 1.941], [0.123, 8.905, 5.904]], "Zn": [[1.786, 5.066, 7.794], [4.542, 9.249, 7.796], [4.182, 5.252, 10.303], [6.815, 5.818, 3.742]]}}, "run_times": ["melt and quench on the learned potential PET-MAD-S 1.6 (with VASP's single points, to correct its pressure), 6 runs (98 to 103 atoms): 3,128 to 4,544 s each on 16 vCPUs (AMD EPYC).", "r²SCAN+rVV10 relaxation in VASP, 6 runs (98 to 103 atoms): 1,105 to 4,622 s each on 16 vCPUs (AMD EPYC).", "r²SCAN response to a field in VASP, 4 runs (98 to 103 atoms): 1,813 to 3,137 s each on 16 vCPUs (AMD EPYC, Intel Xeon).", "r²SCAN+rVV10 force constants in VASP, 4 runs (98 to 103 atoms): 1,413 to 2,549 s each on 16 vCPUs (AMD EPYC, Intel Xeon).", "r²SCAN+rVV10 elastic constants in VASP, 6 runs (98 to 103 atoms): 2,590 to 4,509 s each on 16 vCPUs (AMD EPYC).", "HSE06 levels in VASP, 4 runs (98 to 103 atoms): 380 to 962 s each on 16 vCPUs (AMD EPYC).", "r²SCAN optical spectrum in VASP, 4 runs (98 to 103 atoms): 1,164 to 2,980 s each on 16 vCPUs (AMD EPYC, Intel Xeon)."]}